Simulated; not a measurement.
{"formula": "Ca3TeO6", "space_group": "P2_1/c", "property": "infrared spectrum", "method": {"name": "r²SCAN, from the harmonic vibrations at Γ and the Born charges", "program": "dft", "known_error": "In our tests of r²SCAN on 200 measured infrared and Raman lines of 41 crystals, half of the frequencies were within 1.6% and nine in ten within 7%, soft ones worst, but no intensity was compared with a measurement."}, "notes": ["By symmetry, the optical modes are 12Ag + 12Bg, seen in Raman spectra alone; and 17Au + 16Bu, seen in infrared spectra alone.", "The lines are at their harmonic, transverse frequencies. Stability away from Γ wasn't calculated. Intensities are areas, averaged over directions and for a mole of the formula as it's written. A relative one has the largest as 100, and is null where symmetry forbids the line. Brackets give the direction of the field that is absorbed. Only the main shares of the kinetic energy are given. A line with no motion named may still stretch bonds.", "The values leave out spin–orbit coupling.", "The remaining notes are on the crystal's structure and ground state.", "The gap in r²SCAN is typically 20 to 30% too narrow, by our tests."], "caution": "Some of these results are doubtful; see the notes after them.", "values": {"infrared_active_lines": 33, "strongest_line_cm-1": 413, "its_intensity_km_per_mol": 866, "total_intensity_km_per_mol": 6750, "highest_polar_longitudinal_frequency_cm-1": 747, "lines": [{"frequency_cm-1": 99, "symmetry": "Au (∥ b)", "relative_intensity": 2, "raman_active": false, "kinetic_energy": "Te 46%, O 33%, Ca 20%", "motion": "shifts TeO₆ groups"}, {"frequency_cm-1": 106, "symmetry": "Bu (⊥ b)", "relative_intensity": 21, "raman_active": false, "kinetic_energy": "Te 41%, O 40%, Ca 19%", "motion": "shifts TeO₆ groups"}, {"frequency_cm-1": 121, "symmetry": "Ag", "relative_intensity": null, "raman_active": true, "kinetic_energy": "Ca 54%, O 46%"}, {"frequency_cm-1": 134, "symmetry": "Bg", "relative_intensity": null, "raman_active": true, "kinetic_energy": "O 71%, Ca 29%", "motion": "turns TeO₆ groups"}, {"frequency_cm-1": 141, "symmetry": "Ag", "relative_intensity": null, "raman_active": true, "kinetic_energy": "O 77%, Ca 23%", "motion": "turns TeO₆ groups"}, {"frequency_cm-1": 150, "symmetry": "Au (∥ b)", "relative_intensity": 1, "raman_active": false, "kinetic_energy": "Ca 53%, Te 32%, O 15%"}, {"frequency_cm-1": 153, "symmetry": "Au (∥ b)", "relative_intensity": 3, "raman_active": false, "kinetic_energy": "Ca 66%, Te 22%"}, {"frequency_cm-1": 167, "symmetry": "Bu (⊥ b)", "relative_intensity": 12, "raman_active": false, "kinetic_energy": "Ca 78%"}, {"frequency_cm-1": 173, "symmetry": "Bu (⊥ b)", "relative_intensity": 26, "raman_active": false, "kinetic_energy": "Ca 70%, Te 18%"}, {"frequency_cm-1": 180, "symmetry": "Au (∥ b)", "relative_intensity": 5, "raman_active": false, "kinetic_energy": "Ca 70%, Te 20%"}, {"frequency_cm-1": 190, "symmetry": "Ag", "relative_intensity": null, "raman_active": true, "kinetic_energy": "Ca 93%"}, {"frequency_cm-1": 192, "symmetry": "Bg", "relative_intensity": null, "raman_active": true, "kinetic_energy": "Ca 70%, O 30%"}, {"frequency_cm-1": 204, "symmetry": "Bu (⊥ b)", "relative_intensity": 52, "raman_active": false, "kinetic_energy": "Ca 55%, O 33%"}, {"frequency_cm-1": 205, "symmetry": "Bg", "relative_intensity": null, "raman_active": true, "kinetic_energy": "O 64%, Ca 36%", "motion": "turns TeO₆ groups"}, {"frequency_cm-1": 215, "symmetry": "Bg", "relative_intensity": null, "raman_active": true, "kinetic_energy": "Ca 53%, O 47%"}, {"frequency_cm-1": 217, "symmetry": "Au (∥ b)", "relative_intensity": 21, "raman_active": false, "kinetic_energy": "Ca 71%, O 24%"}, {"frequency_cm-1": 231, "symmetry": "Au (∥ b)", "relative_intensity": 10, "raman_active": false, "kinetic_energy": "Ca 75%, Te 21%"}, {"frequency_cm-1": 242, "symmetry": "Ag", "relative_intensity": null, "raman_active": true, "kinetic_energy": "O 68%, Ca 32%", "motion": "turns TeO₆ groups"}, {"frequency_cm-1": 242, "symmetry": "Bu (⊥ b)", "relative_intensity": 24, "raman_active": false, "kinetic_energy": "Ca 84%"}, {"frequency_cm-1": 248, "symmetry": "Au (∥ b)", "relative_intensity": 2, "raman_active": false, "kinetic_energy": "O 78%, Ca 17%", "motion": "bends TeO₆ groups"}, {"frequency_cm-1": 255, "symmetry": "Ag", "relative_intensity": null, "raman_active": true, "kinetic_energy": "Ca 75%, O 25%"}, {"frequency_cm-1": 258, "symmetry": "Bg", "relative_intensity": null, "raman_active": true, "kinetic_energy": "Ca 62%, O 38%"}, {"frequency_cm-1": 268, "symmetry": "Bu (⊥ b)", "relative_intensity": 22, "raman_active": false, "kinetic_energy": "Ca 84%"}, {"frequency_cm-1": 284, "symmetry": "Au (∥ b)", "relative_intensity": 23, "raman_active": false, "kinetic_energy": "Ca 66%, O 29%"}, {"frequency_cm-1": 284, "symmetry": "Bg", "relative_intensity": null, "raman_active": true, "kinetic_energy": "O 60%, Ca 40%"}, {"frequency_cm-1": 291, "symmetry": "Ag", "relative_intensity": null, "raman_active": true, "kinetic_energy": "O 81%, Ca 19%", "motion": "turns TeO₆ groups"}, {"frequency_cm-1": 297, "symmetry": "Bu (⊥ b)", "relative_intensity": 6, "raman_active": false, "kinetic_energy": "Ca 58%, O 34%"}, {"frequency_cm-1": 299, "symmetry": "Au (∥ b)", "relative_intensity": 1, "raman_active": false, "kinetic_energy": "O 53%, Ca 44%"}, {"frequency_cm-1": 308, "symmetry": "Bu (⊥ b)", "relative_intensity": 2, "raman_active": false, "kinetic_energy": "O 70%, Ca 15%", "motion": "bends TeO₆ groups"}, {"frequency_cm-1": 320, "symmetry": "Au (∥ b)", "relative_intensity": 6, "raman_active": false, "kinetic_energy": "O 58%, Ca 37%"}, {"frequency_cm-1": 335, "symmetry": "Bu (⊥ b)", "relative_intensity": 0, "raman_active": false, "kinetic_energy": "O 72%, Ca 16%", "motion": "bends TeO₆ groups"}, {"frequency_cm-1": 347, "symmetry": "Au (∥ b)", "relative_intensity": 0, "raman_active": false, "kinetic_energy": "O 76%, Ca 16%", "motion": "bends TeO₆ groups"}, {"frequency_cm-1": 373, "symmetry": "Bu (⊥ b)", "relative_intensity": 4, "raman_active": false, "kinetic_energy": "O 69%, Ca 23%", "motion": "bends TeO₆ groups"}, {"frequency_cm-1": 392, "symmetry": "Au (∥ b)", "relative_intensity": 90, "raman_active": false, "kinetic_energy": "O 65%, Te 30%", "motion": "bends TeO₆ groups"}, {"frequency_cm-1": 398, "symmetry": "Bu (⊥ b)", "relative_intensity": 78, "raman_active": false, "kinetic_energy": "O 67%, Te 25%", "motion": "bends TeO₆ groups"}, {"frequency_cm-1": 406, "symmetry": "Ag", "relative_intensity": null, "raman_active": true, "kinetic_energy": "O 97%", "motion": "bends TeO₆ groups"}, {"frequency_cm-1": 413, "symmetry": "Bu (⊥ b)", "relative_intensity": 100, "raman_active": false, "kinetic_energy": "O 67%, Te 27%", "motion": "bends TeO₆ groups"}, {"frequency_cm-1": 423, "symmetry": "Bg", "relative_intensity": null, "raman_active": true, "kinetic_energy": "O 95%", "motion": "bends TeO₆ groups"}, {"frequency_cm-1": 439, "symmetry": "Ag", "relative_intensity": null, "raman_active": true, "kinetic_energy": "O 100%", "motion": "bends TeO₆ groups"}, {"frequency_cm-1": 448, "symmetry": "Au (∥ b)", "relative_intensity": 8, "raman_active": false, "kinetic_energy": "O 64%, Te 22%", "motion": "bends TeO₆ groups"}, {"frequency_cm-1": 450, "symmetry": "Ag", "relative_intensity": null, "raman_active": true, "kinetic_energy": "O 100%", "motion": "bends TeO₆ groups"}, {"frequency_cm-1": 454, "symmetry": "Bg", "relative_intensity": null, "raman_active": true, "kinetic_energy": "O 98%", "motion": "bends TeO₆ groups"}, {"frequency_cm-1": 457, "symmetry": "Bu (⊥ b)", "relative_intensity": 6, "raman_active": false, "kinetic_energy": "O 73%, Te 16%", "motion": "bends TeO₆ groups"}, {"frequency_cm-1": 471, "symmetry": "Bg", "relative_intensity": null, "raman_active": true, "kinetic_energy": "O 100%", "motion": "bends TeO₆ groups"}, {"frequency_cm-1": 489, "symmetry": "Au (∥ b)", "relative_intensity": 3, "raman_active": false, "kinetic_energy": "O 82%", "motion": "bends TeO₆ groups"}, {"frequency_cm-1": 583, "symmetry": "Ag", "relative_intensity": null, "raman_active": true, "kinetic_energy": "O 100%", "motion": "stretches Te–O antisymmetrically"}, {"frequency_cm-1": 601, "symmetry": "Ag", "relative_intensity": null, "raman_active": true, "kinetic_energy": "O 100%", "motion": "stretches Te–O antisymmetrically"}, {"frequency_cm-1": 604, "symmetry": "Bg", "relative_intensity": null, "raman_active": true, "kinetic_energy": "O 100%", "motion": "stretches Te–O antisymmetrically"}, {"frequency_cm-1": 619, "symmetry": "Bu (⊥ b)", "relative_intensity": 50, "raman_active": false, "kinetic_energy": "O 92%", "motion": "stretches Te–O antisymmetrically"}, {"frequency_cm-1": 626, "symmetry": "Au (∥ b)", "relative_intensity": 79, "raman_active": false, "kinetic_energy": "O 92%", "motion": "stretches Te–O antisymmetrically"}, {"frequency_cm-1": 631, "symmetry": "Bu (⊥ b)", "relative_intensity": 47, "raman_active": false, "kinetic_energy": "O 91%", "motion": "stretches Te–O antisymmetrically"}, {"frequency_cm-1": 637, "symmetry": "Au (∥ b)", "relative_intensity": 8, "raman_active": false, "kinetic_energy": "O 87%", "motion": "stretches Te–O antisymmetrically"}, {"frequency_cm-1": 661, "symmetry": "Bu (⊥ b)", "relative_intensity": 60, "raman_active": false, "kinetic_energy": "O 91%", "motion": "stretches Te–O antisymmetrically"}, {"frequency_cm-1": 664, "symmetry": "Au (∥ b)", "relative_intensity": 8, "raman_active": false, "kinetic_energy": "O 89%", "motion": "stretches Te–O antisymmetrically"}, {"frequency_cm-1": 670, "symmetry": "Bg", "relative_intensity": null, "raman_active": true, "kinetic_energy": "O 98%", "motion": "stretches Te–O antisymmetrically"}, {"frequency_cm-1": 721, "symmetry": "Ag", "relative_intensity": null, "raman_active": true, "kinetic_energy": "O 100%", "motion": "stretches Te–O symmetrically"}, {"frequency_cm-1": 722, "symmetry": "Bg", "relative_intensity": null, "raman_active": true, "kinetic_energy": "O 100%", "motion": "stretches Te–O symmetrically"}]}, "structure": {"cell": {"a": 5.566, "b": 5.812, "c": 9.742, "beta": 124.55}, "sites": [["Ca", "2a", 0, 0, 0], ["Ca", "4e", 0.2288, 0.0549, 0.745], ["Te", "2d", 0.5, 0, 0.5], ["O", "4e", 0.1689, 0.1784, 0.4505], ["O", "4e", 0.26, 0.7258, 0.43], ["O", "4e", 0.3885, 0.0542, 0.2752]], "relaxed_in": "r²SCAN", "starting_structure": "a calculated one from the Materials Project"}, "ground_state": {"method": "r²SCAN", "program": "dft", "energy_above_hull_meV_per_atom": 0, "magnetic_order": "none"}, "notes_on_the_results": {"notes": ["The second strongest line, at 392 cm⁻¹, is 90% as strong as the strongest, so a small error could make them change places.", "The Born charges, as means over directions and each element's atoms, are 2.47 for Ca, 4.90 for Te and −2.05 for O."]}, "run_times": {"this_property": ["r²SCAN DFPT Γ-point phonons, permittivity and Born charges with their ground state (20 atoms, 36 k-points, further k-points of its own for the field's response): 42 s on 16 vCPUs (AMD EPYC)."]}}